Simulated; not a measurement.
{"formula": "CeInSn2Br8", "space_group": "P2/m", "property": "refractive index and optical absorption", "method": {"name": "r²SCAN+U by independent particles, moved to HSE06's gap, without excitons, local fields, phonons or spin–orbit coupling", "program": "dft", "known_error": "We have no test on magnets, and in our tests on 54 other crystals with direct gaps over 1.2 eV, it missed the refractive index measured below the gap by 3% on average."}, "notes": ["In a magnet one shift for all transitions is crude, and those within an ion's own shell, which colour many such crystals, are missing. r²SCAN+U misplaces the f levels of Ce, so the transitions from or to them are unreliable.", "Spin–orbit coupling, which is left out, splits a partly filled f shell, and may change the gap and this spectrum markedly.", "The onsets share the error of HSE06's gap. We have no test on such magnets, and in our tests on 44 magnetic insulators of 3d metals HSE06 missed the measured gap by 0.7 eV on average.", "Coordinates of k are in the reciprocal axes of the conventional cell.", "The remaining notes are on the crystal's structure and ground state.", "In our tests on UO₂, CeO₂ and CeF₃, the gap in r²SCAN+U was about 1 to 3 eV too narrow (against the measured gaps in Chen and Kaltsoyannis, J. Phys. Chem. C 126, 11426, 2022; Lukens et al., Chemical Science, 2023; and Itoh et al., Journal of Luminescence, 2009).", "r²SCAN+U can choose the wrong magnetic order, or give one to a crystal that really has none."], "caution": "The crystal's structure or ground state is in some doubt; see the notes after the results.", "values": {"refractive_index_at_long_wavelengths": 2.03, "electronic_permittivity": 4.1, "refractive_index_at_589_nm": 2.11, "refractive_index_at_589_nm_by_polarisation": {"at 39° from a": 2.09, "at 41° from c": 2.12, "along b": 2.12}, "birefringence_at_long_wavelengths": 0.033, "birefringence_at_589_nm": 0.026, "abbe_number": null, "onset_of_direct_absorption_at_1_per_μm_eV": 3.77, "onset_above_band_gap_eV": 1.24, "onset_of_direct_absorption_at_10_per_μm_eV": 4.33, "direct_absorption_at_589_nm_per_μm": 0, "efficiency_of_an_ideal_solar_cell_0.5_μm_thick_by_direct_absorption_percent": 0.9}, "structure": {"cell": {"a": 6.874, "b": 9.069, "c": 7.213, "beta": 91.01}, "sites": [["Ce", "1a", 0, 0, 0], ["In", "1b", 0, 0.5, 0], ["Sn", "2l", 0.5, 0.2563, 0.5], ["Br", "2m", 0.2422, 0, 0.6678], ["Br", "2n", 0.2719, 0.5, 0.635], ["Br", "4o", 0.2519, 0.2299, 0.1572]], "relaxed_in": "r²SCAN+U (U = 1 eV on Ce)", "starting_structure": "a calculated one from the Alexandria database"}, "ground_state": {"method": "r²SCAN+U", "program": "dft", "energy_above_hull_meV_per_atom": 55, "magnetic_order": "ferromagnetic", "kind_of_order_is_decided_in_this_method": false}, "notes_on_the_results": {"notes": ["Every transition is moved up by 1.28 eV, which makes the least direct gap 2.95 eV, as in HSE06. The band gap in HSE06 is 2.53 eV, and without a phonon or the flip of a spin nothing is absorbed between the two.", "The transition across r²SCAN+U's least direct gap, at the zone-boundary point k = (0, 0.5, 0), is forbidden or nearly so: its Kane energy 2|p|²/m is under 0.01 eV. The first transition at that point whose mean Kane energy is 1 eV or more lies 1.31 eV higher.", "Direct absorption that is under 1 per μm, but can still matter in a thick piece, begins at the least direct gap of 2.95 eV.", "Some polarisation reaches 1 per μm at 3.72 eV, and at 3.89 eV all of them do, a spread of 0.16 eV. The first polarisation lies at 38° from a and the last along b, 90° apart.", "Up to 10 eV, the mean ε₂, smoothed by 0.1 eV, has peaks of 5.0 at 5.1 eV and 6.8 at 6.8 eV.", "The mean index rises by 0.0664 from 656 to 486 nm, for an Abbe number of 16.7, which doesn't count, since with the flip of a spin the crystal could absorb some of that light across its band gap.", "Sunlight (AM1.5G) offers 5.9 mA/cm² above the band gap of 2.53 eV, of which a film 500 nm thick on a mirror, with no reflection at its front, absorbs 0.4 by direct transitions. With only the radiative loss of a perfect absorber with that gap, a film's efficiency would be 0.9%.", "The remaining notes are on the crystal's structure and ground state.", "The magnetic order is undecided, since the lowest states are too close to rank with confidence."]}, "run_times": {"this_property": ["HSE06 single point with band energies (12 atoms, 20 k-points, bands at 6 k-points, spin-polarised): 16 min on 16 vCPUs (Intel Xeon).", "r²SCAN+U single point with independent-particle optics, 2 runs (12 atoms, 96 k-points, spin-polarised): 99 s (1 k-point for the optics, 38 empty bands) and 21 min (88 empty bands, k·p interpolation between the k-points) on 16 vCPUs (Intel Xeon).", "Together these used 10 vCPU-hours."]}}